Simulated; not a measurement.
{"formula": "BaPt2Ge2", "space_group": "I4/mmm", "property": "plasma frequency and Fermi velocity", "method": {"name": "r²SCAN", "program": "The DFT code and BoltzTraP2 26.3.1", "known_error": "In our tests on 28 metals, its plasma frequencies missed the measured ones by 13% in the median and were mostly too high, most of all in the magnets Fe and FeSn, at 1.7 and 2.6 times the measured."}, "notes": ["BoltzTraP2 interpolated the bands from 180 irreducible k-points. The sums over the Fermi surface are at 300 K, without spin–orbit coupling. The plasma frequency is Drude's, unscreened. All electrons are taken to have one mean free path λ, which isn't calculated. Correlations that make electrons heavier are left out."], "structure": {"cell": {"a": 4.561, "c": 10.347}, "sites": [["Ba", "2a", 0, 0, 0], ["Pt", "4e", 0, 0, 0.3563], ["Ge", "4d", 0, 0.5, 0.25]], "relaxed_in": "r²SCAN", "starting_structure": "a calculated one from the Alexandria database"}, "values": {"plasma_frequency_eV": 5.21, "rms_fermi_velocity_1e5_m_per_s": 7.12, "resistivity_times_mean_free_path_1e-16_ohm_m2": 14.2, "lowest_plasma_frequency_eV": 2.79, "highest_plasma_frequency_eV": 6.07, "resistivity_times_mean_free_path_along_best_axis_1e-16_ohm_m2": 10.9, "resistivity_times_mean_free_path_along_worst_axis_1e-16_ohm_m2": 35.7}, "ground_state": {"method": "r²SCAN", "program": "dft", "energy_above_hull_meV_per_atom": 81, "magnetic_order": "none"}, "notes_on_the_results": {"notes": ["The plasma frequency is 6.07 eV in the ab plane and 2.79 along c, with a root mean square of 5.21. On their own k-mesh, these sums have 0.44 states per eV and atom at the Fermi level.", "The resistivity times λ is 10.9 × 10⁻¹⁶ Ω m² in the ab plane and 35.7 along c, with a harmonic mean of 14.2.", "The remaining notes are on the crystal's structure and ground state.", "The crystal lies 81 meV per atom above another structure of this formula, one from OQMD in space group C2/c."]}, "run_times": {"this_property": ["r²SCAN single point with band energies, 3 runs (5 atoms, 400 k-points): from 16 s (bands at 84 k-points) to 29 s (bands at 320 k-points) on 4 vCPUs (Intel Xeon), summing to 71 s.", "BoltzTraP2, band interpolation and Boltzmann transport, 2 runs (5 atoms, 5 bands): 11 s (84 irreducible k-points) and 13 s (180 irreducible k-points) on 4 vCPUs (Intel Xeon).", "Together these used 6.3 vCPU-minutes."]}}